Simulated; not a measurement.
{"formula": "V3MoFe2", "space_group": "P4/mmm", "property": "plasma frequency and Fermi velocity", "method": {"name": "r²SCAN", "program": "The DFT code and BoltzTraP2 26.3.1", "known_error": "In our tests on 28 metals, its plasma frequencies missed the measured ones by 13% in the median and were mostly too high, most of all in the magnets Fe and FeSn, at 1.7 and 2.6 times the measured."}, "notes": ["BoltzTraP2 interpolated the bands from 576 irreducible k-points. The sums over the Fermi surface are at 300 K, without spin–orbit coupling. The plasma frequency is Drude's, unscreened. All electrons are taken to have one mean free path λ, which isn't calculated. Correlations that make electrons heavier are left out.", "These are the figures of the magnetic order that is given, and can change much with that order.", "The remaining notes are on the crystal's structure and ground state.", "r²SCAN puts the magnetic metals Cr, Fe and Co too low in energy beside many of their compounds, so one that has been made can seem unstable, most of all where that element is among its competing phases.", "r²SCAN can give a metal moments that are too large, or that the real one lacks, and can choose the wrong order."], "values": {"plasma_frequency_eV": 5.13, "rms_fermi_velocity_1e5_m_per_s": 4.26, "resistivity_times_mean_free_path_1e-16_ohm_m2": 8.52, "lowest_plasma_frequency_eV": 5.12, "highest_plasma_frequency_eV": 5.13, "resistivity_times_mean_free_path_along_best_axis_1e-16_ohm_m2": 8.36, "resistivity_times_mean_free_path_along_worst_axis_1e-16_ohm_m2": 8.61, "spin_polarisation_of_current_percent": -13}, "structure": {"cell": {"a": 3.003, "c": 8.833}, "sites": [["V", "1a", 0, 0, 0], ["V", "2g", 0, 0, 0.329], ["Mo", "1d", 0.5, 0.5, 0.5], ["Fe", "2h", 0.5, 0.5, 0.163]], "relaxed_in": "r²SCAN", "starting_structure": "a calculated one from the Alexandria database"}, "ground_state": {"method": "r²SCAN", "program": "dft", "energy_above_hull_meV_per_atom": 57, "magnetic_order": "ferrimagnetic"}, "notes_on_the_results": {"notes": ["The plasma frequency is 5.13 eV in the ab plane and 5.12 along c, with a root mean square of 5.13.", "The resistivity times λ is 8.61 × 10⁻¹⁶ Ω m² in the ab plane and 8.36 along c, with a harmonic mean of 8.52.", "The mean plasma frequency is 3.38 eV for the majority spin and 3.86 eV for the minority spin, which add in squares. In these sums the two spins have 0.47 and 0.27 states per eV and atom, with root-mean-square velocities of 3.52 and 5.30 × 10⁵ m/s. With one relaxation time, the current's spin polarisation is 13%, in favour of the minority spin."]}, "run_times": {"this_property": ["r²SCAN single point with band energies (6 atoms, 1,024 k-points, bands at 105 k-points, spin-polarised): 27 s on 4 vCPUs (AMD EPYC).", "r²SCAN single point with band energies, 4 runs (6 atoms, 1,024 k-points, spin-polarised): from 11 s (bands at 320 k-points) to 21 s (bands at 576 k-points) on 16 vCPUs, summing to 64 s.", "BoltzTraP2, band interpolation and Boltzmann transport, 3 runs (6 atoms): from 8 s (14 bands, 105 irreducible k-points) to 11 s (15 bands, 234 irreducible k-points) on 4 vCPUs (Intel Xeon), summing to 28 s.", "Together these used 21 vCPU-minutes."]}}